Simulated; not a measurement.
{"formula": "Cs2PaBr2Cl4", "space_group": "C2/m", "property": "Bader charges", "method": {"name": "r²SCAN+rVV10, with Bader's analysis of the density", "program": "our DFT code", "known_error": "In our tests on over 100 crystals, our DFT code's and VASP's mean charges of an element differed by 0.01 e in the median, and by about 0.3 e at most, in perchlorates, where our DFT code's match a calculation with all the electrons."}, "notes": ["A Bader charge is not an oxidation state: in a salt it's usually smaller, and in an alloy it also counts how the atoms share the space.", "Our own script averages the atoms' charges, and gives any maximum of the density on a bond between two like atoms of a non-metal or metalloid to those atoms.", "The values leave out spin–orbit coupling.", "The remaining notes are on the crystal's structure and ground state.", "Few compounds of Pa have been made, so a missing competing phase is likelier than usual.", "A partly filled 5f shell has several states in r²SCAN, and a calculation can end in one that is up to 0.1 eV per atom above the lowest, with another gap and another ranking of the magnetic orders.", "r²SCAN puts the filled 5f levels of protactinium too high and the empty ones too low, so the real gap may be much wider than r²SCAN's, as it was by 1.5 to 2 eV in our tests of three dioxides.", "With spin–orbit coupling a gap in r²SCAN+rVV10 is usually too narrow, so it needn't be nearer the real one than the gap without.", "r²SCAN+rVV10 can choose the wrong magnetic order, or give one to a crystal that really has none."], "caution": "The crystal's structure or ground state is in some doubt; see the notes after the results.", "values": {"mean_charges_e": {"Cs": 0.88, "Pa": 2.42, "Br": -0.67, "Cl": -0.71}, "mean_basin_volumes_Å3": {"Cs": 37.8, "Pa": 19.8, "Br": 38.4, "Cl": 33.0}}, "structure": {"cell": {"a": 13.281, "b": 7.53, "c": 6.087, "beta": 91.32}, "sites": [["Cs", "4i", 0.3394, 0, 0.262], ["Pa", "2a", 0, 0, 0], ["Br", "4i", 0.1759, 0, 0.753], ["Cl", "8j", 0.0815, 0.254, 0.2442]], "relaxed_in": "r²SCAN+rVV10", "starting_structure": "a calculated one from the Alexandria database"}, "ground_state": {"method": "r²SCAN+rVV10", "program": "our DFT code", "energy_above_hull_meV_per_atom": 3, "magnetic_order": "ferromagnetic", "kind_of_order_is_decided_in_this_method": false}, "notes_on_the_results": {"notes": ["The remaining notes are on the crystal's structure and ground state.", "The ground state's moments on protactinium are the spins alone, without the orbital moments that spin–orbit coupling brings. The real moments on protactinium, and their order, may be quite different, or they may vanish.", "The magnetic order is undecided, since the lowest states are too close to rank with confidence.", "The gap depends on the order: in r²SCAN+rVV10 and on the same k-points, another state, with opposed spins and no net moment, has a gap that is 0.08 eV wider."]}, "run_times": {"this_property": ["Our DFT code, r²SCAN+rVV10 single point with Bader charges (9 atoms, 144 k-points, spin-polarised): 40 s on 16 vCPUs (Intel Xeon)."]}}